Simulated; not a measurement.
{"material": "amorphous Ga₀.₉Ta₀.₁O₁.₆ on GaN", "family": "amorphous insulators on GaN and silicon carbide", "design": {"channel": "GaN", "host": "Ga", "guest": "Ta", "share": 0.1, "nitrogen": 0}, "what": "one periodic stack of amorphous Ga₀.₉Ta₀.₁O₁.₆ and GaN(0001), with two interfaces", "formula": "Ga163Ta5H18N120O86", "method": "Quenched from the melt with the learned potential PET-MAD, and partly relaxed in r²SCAN with the channel's inner planes held. The barriers use this stack's line-up, HSE06 edges for the channel, and dielectric-dependent PBE0 edges for the vibrating glass. The channel is two mirrored halves, whose backs are capped with hydrogen and face each other across a gap.", "check_against_measurements": {"summary": "Barriers for holes were compared with 18 photoemission values from three groups, mostly of simple oxides on GaN. A change of insulator within one group's values was 0.63 eV off, against 1.03 eV for predicting no change, but among the metal oxides alone it was hardly better than predicting no change. Barriers for electrons failed the same check (1.6 eV off, no better than no change), and oxynitrides, the interface's own dipole and the other properties are unchecked.", "properties": {"barrier for holes": {"bar": "missed, with an error in a change of 0.63 eV, where 0.5 was allowed and predicting no change gives 1.03", "least_change_taken_as_resolved": "0.65 eV"}}, "failed": {"barrier for electrons": "an error in a change of 1.63 eV, against a bar of 0.50 and 1.60 for predicting no change"}}, "known_limit": "Against 12 measured cases on GaN and SiC, ten of this method's conduction edges were within about 0.8 eV, as often high as low. MgO's was about 3 eV too low, and that of an oxide of Al and Ti 1.5 eV too high. So a change in the barrier for electrons between insulators was no better than predicting none.", "caveats": ["By our own rule, a cell is partly crystallised if its cations' strongest Bragg peak is over half a perfect crystal's. Glassy ones have 0.15 to 0.4 of it, and some lie between.", "The hybrid's gaps of these glasses can miss those of real films by about 2 eV either way. Silica's is 9.9 eV against a measured 8.9 (Afanas'ev and Stesmans, 2000), and MgO's barriers on GaN are 2.3 eV for holes and 0.1 for electrons, against a measured 1.2 and 2.8 (Supardan and colleagues, 2019)."], "against_photoemission": "This very pair wasn't compared. In the check's Ga₂O₃ on GaN, the insulator's conduction edge over the channel's valence edge is 0.38 eV below one group's measured value, and the barrier for holes is within 0.1 eV of one group's measured value. This design may miss by another amount.", "quench_ps": 14.7, "partly_crystallised": false, "strongest_bragg_peak_of_the_cations": 0.225, "barriers_ev": {"electrons": 0.658, "holes": 1.187}, "r2scan_gap_at_one_k_point_ev": 2.221, "largest_force_left_ev_angstrom": 0.107, "structure_from_learned_potential": {"lattice_angstrom": [[9.567, 5.524, 0.0], [-9.567, 5.524, 0.0], [0.0, 0.0, 45.995]], "sites_fractional": [["Ga", 0.9921, 0.491, 0.6107], ["Ga", 0.1594, 0.8235, 0.6088], ["Ga", 0.0031, 0.9975, 0.6106], ["Ga", 0.1668, 0.3263, 0.6104], ["Ga", 0.3249, 0.6589, 0.6081], ["Ga", 0.3338, 0.1648, 0.609], ["Ga", 0.4986, 0.4986, 0.6073], ["Ga", 0.6644, 0.8286, 0.6085], ["Ga", 0.4906, 0.9951, 0.6119], ["Ga", 0.6653, 0.3349, 0.6088], ["Ga", 0.8356, 0.6678, 0.6098], ["Ga", 0.8243, 0.1575, 0.6111], ["N", 0.1585, 0.6572, 0.5949], ["N", 0.3274, 0.9932, 0.5965], ["N", 0.1668, 0.1633, 0.5954], ["N", 0.3296, 0.4945, 0.595], ["N", 0.4951, 0.8299, 0.5969], ["N", 0.4988, 0.3321, 0.595], ["N", 0.6672, 0.6645, 0.5951], ["N", 0.8335, 0.9971, 0.5969], ["N", 0.6594, 0.1619, 0.5967], ["N", 0.8328, 0.5002, 0.5957], ["N", 0.9987, 0.8318, 0.595], ["N", 0.9959, 0.3243, 0.5979], ["Ga", 0.1651, 0.6652, 0.5531], ["Ga", 0.3328, 0.9989, 0.5538], ["Ga", 0.1666, 0.1663, 0.5535], ["Ga", 0.3324, 0.4989, 0.553], ["Ga", 0.4992, 0.8333, 0.5539], ["Ga", 0.4999, 0.3331, 0.553], ["Ga", 0.6674, 0.6666, 0.5531], ["Ga", 0.8343, 0.0003, 0.554], ["Ga", 0.6655, 0.1657, 0.554], ["Ga", 0.8339, 0.5007, 0.5535], ["Ga", 0.9999, 0.8334, 0.5533], ["Ga", 0.9997, 0.3322, 0.5544], ["N", 0.0, 0.5, 0.5396], ["N", 0.1667, 0.8333, 0.5396], ["N", 0.0, 0.0, 0.5396], ["N", 0.1667, 0.3333, 0.5396], ["N", 0.3333, 0.6667, 0.5396], ["N", 0.3333, 0.1667, 0.5396], ["N", 0.5, 0.5, 0.5396], ["N", 0.6667, 0.8333, 0.5396], ["N", 0.5, 0.0, 0.5396], ["N", 0.6667, 0.3333, 0.5396], ["N", 0.8333, 0.6667, 0.5396], ["N", 0.8333, 0.1667, 0.5396], ["Ga", 0.0, 0.5, 0.4971], ["Ga", 0.1667, 0.8333, 0.4971], ["Ga", 0.0, 0.0, 0.4971], ["Ga", 0.1667, 0.3333, 0.4971], ["Ga", 0.3333, 0.6667, 0.4971], ["Ga", 0.3333, 0.1667, 0.4971], ["Ga", 0.5, 0.5, 0.4971], ["Ga", 0.6667, 0.8333, 0.4971], ["Ga", 0.5, 0.0, 0.4971], ["Ga", 0.6667, 0.3333, 0.4971], ["Ga", 0.8333, 0.6667, 0.4971], ["Ga", 0.8333, 0.1667, 0.4971], ["N", 0.1667, 0.6667, 0.4832], ["N", 0.3333, 1.0, 0.4832], ["N", 0.1667, 0.1667, 0.4832], ["N", 0.3333, 0.5, 0.4832], ["N", 0.5, 0.8333, 0.4832], ["N", 0.5, 0.3333, 0.4832], ["N", 0.6667, 0.6667, 0.4832], ["N", 0.8333, 1.0, 0.4832], ["N", 0.6667, 0.1667, 0.4832], ["N", 0.8333, 0.5, 0.4832], ["N", 0.0, 0.8333, 0.4832], ["N", 1.0, 0.3333, 0.4832], ["Ga", 0.1667, 0.6667, 0.4406], ["Ga", 0.3333, 1.0, 0.4406], ["Ga", 0.1667, 0.1667, 0.4406], ["Ga", 0.3333, 0.5, 0.4406], ["Ga", 0.5, 0.8333, 0.4406], ["Ga", 0.5, 0.3333, 0.4406], ["Ga", 0.6667, 0.6667, 0.4406], ["Ga", 0.8333, 1.0, 0.4406], ["Ga", 0.6667, 0.1667, 0.4406], ["Ga", 0.8333, 0.5, 0.4406], ["Ga", 0.0, 0.8333, 0.4406], ["Ga", 1.0, 0.3333, 0.4406], ["N", 0.0, 0.5, 0.4267], ["N", 0.1667, 0.8333, 0.4267], ["N", 0.0, 0.0, 0.4267], ["N", 0.1667, 0.3333, 0.4267], ["N", 0.3333, 0.6667, 0.4267], ["N", 0.3333, 0.1667, 0.4267], ["N", 0.5, 0.5, 0.4267], ["N", 0.6667, 0.8333, 0.4267], ["N", 0.5, 0.0, 0.4267], ["N", 0.6667, 0.3333, 0.4267], ["N", 0.8333, 0.6667, 0.4267], ["N", 0.8333, 0.1667, 0.4267], ["Ga", 0.0, 0.5, 0.3841], ["Ga", 0.1667, 0.8333, 0.3841], ["Ga", 0.0, 0.0, 0.3841], ["Ga", 0.1667, 0.3333, 0.3841], ["Ga", 0.3333, 0.6667, 0.3841], ["Ga", 0.3333, 0.1667, 0.3841], ["Ga", 0.5, 0.5, 0.3841], ["Ga", 0.6667, 0.8333, 0.3841], ["Ga", 0.5, 0.0, 0.3841], ["Ga", 0.6667, 0.3333, 0.3841], ["Ga", 0.8333, 0.6667, 0.3841], ["Ga", 0.8333, 0.1667, 0.3841], ["N", 0.1667, 0.6667, 0.3702], ["N", 0.3333, 1.0, 0.3702], ["N", 0.1667, 0.1667, 0.3702], ["N", 0.3333, 0.5, 0.3702], ["N", 0.5, 0.8333, 0.3702], ["N", 0.5, 0.3333, 0.3702], ["N", 0.6667, 0.6667, 0.3702], ["N", 0.8333, 1.0, 0.3702], ["N", 0.6667, 0.1667, 0.3702], ["N", 0.8333, 0.5, 0.3702], ["N", 0.0, 0.8333, 0.3702], ["N", 1.0, 0.3333, 0.3702], ["H", 0.3333, 1.0, 0.3481], ["H", 0.1667, 0.1667, 0.3481], ["H", 0.3333, 0.5, 0.3481], ["H", 0.5, 0.8333, 0.3481], ["H", 0.6667, 0.6667, 0.3481], ["H", 0.6667, 0.1667, 0.3481], ["H", 0.8333, 0.5, 0.3481], ["H", 0.0, 0.8333, 0.3481], ["H", 1.0, 0.3333, 0.3481], ["Ga", 0.0058, 0.4939, 0.0013], ["Ga", 0.1692, 0.8321, 0.9998], ["Ga", 0.0094, 0.0024, 0.0021], ["Ga", 0.1737, 0.3307, 0.0012], ["Ga", 0.3403, 0.6683, 0.0005], ["Ga", 0.3423, 0.1718, 0.9981], ["Ga", 0.5123, 0.4986, 0.9982], ["Ga", 0.6672, 0.8286, 0.9985], ["Ga", 0.5102, 0.0029, 0.9991], ["Ga", 0.6746, 0.3337, 0.0029], ["Ga", 0.8436, 0.6729, 0.9981], ["Ga", 0.8374, 0.1642, 0.9999], ["N", 0.1713, 0.666, 0.0139], ["N", 0.339, 0.0009, 0.0114], ["N", 0.1768, 0.1675, 0.0152], ["N", 0.3437, 0.5014, 0.0123], ["N", 0.5056, 0.8344, 0.014], ["N", 0.5063, 0.3336, 0.0147], ["N", 0.6745, 0.6669, 0.0131], ["N", 0.8358, 0.9953, 0.0127], ["N", 0.6734, 0.1657, 0.015], ["N", 0.8428, 0.5056, 0.013], ["N", 0.0057, 0.8329, 0.0147], ["N", 0.0046, 0.3282, 0.0149], ["Ga", 0.1674, 0.667, 0.0564], ["Ga", 0.3343, 0.0007, 0.0553], ["Ga", 0.1687, 0.167, 0.0569], ["Ga", 0.3354, 0.5005, 0.0557], ["Ga", 0.5011, 0.8338, 0.0562], ["Ga", 0.4999, 0.3334, 0.0565], ["Ga", 0.6677, 0.6667, 0.0557], ["Ga", 0.833, 0.999, 0.0559], ["Ga", 0.6674, 0.1659, 0.0568], ["Ga", 0.835, 0.5019, 0.0562], ["Ga", 0.0003, 0.8325, 0.0566], ["Ga", 0.0002, 0.3322, 0.0568], ["N", 0.0, 0.5, 0.0704], ["N", 0.1667, 0.8333, 0.0704], ["N", 0.0, 0.0, 0.0704], ["N", 0.1667, 0.3333, 0.0704], ["N", 0.3333, 0.6667, 0.0704], ["N", 0.3333, 0.1667, 0.0704], ["N", 0.5, 0.5, 0.0704], ["N", 0.6667, 0.8333, 0.0704], ["N", 0.5, 0.0, 0.0704], ["N", 0.6667, 0.3333, 0.0704], ["N", 0.8333, 0.6667, 0.0704], ["N", 0.8333, 0.1667, 0.0704], ["Ga", 0.0, 0.5, 0.1129], ["Ga", 0.1667, 0.8333, 0.1129], ["Ga", 0.0, 0.0, 0.1129], ["Ga", 0.1667, 0.3333, 0.1129], ["Ga", 0.3333, 0.6667, 0.1129], ["Ga", 0.3333, 0.1667, 0.1129], ["Ga", 0.5, 0.5, 0.1129], ["Ga", 0.6667, 0.8333, 0.1129], ["Ga", 0.5, 0.0, 0.1129], ["Ga", 0.6667, 0.3333, 0.1129], ["Ga", 0.8333, 0.6667, 0.1129], ["Ga", 0.8333, 0.1667, 0.1129], ["N", 0.1667, 0.6667, 0.1269], ["N", 0.3333, 1.0, 0.1269], ["N", 0.1667, 0.1667, 0.1269], ["N", 0.3333, 0.5, 0.1269], ["N", 0.5, 0.8333, 0.1269], ["N", 0.5, 0.3333, 0.1269], ["N", 0.6667, 0.6667, 0.1269], ["N", 0.8333, 1.0, 0.1269], ["N", 0.6667, 0.1667, 0.1269], ["N", 0.8333, 0.5, 0.1269], ["N", 0.0, 0.8333, 0.1269], ["N", 1.0, 0.3333, 0.1269], ["Ga", 0.1667, 0.6667, 0.1694], ["Ga", 0.3333, 1.0, 0.1694], ["Ga", 0.1667, 0.1667, 0.1694], ["Ga", 0.3333, 0.5, 0.1694], ["Ga", 0.5, 0.8333, 0.1694], ["Ga", 0.5, 0.3333, 0.1694], ["Ga", 0.6667, 0.6667, 0.1694], ["Ga", 0.8333, 1.0, 0.1694], ["Ga", 0.6667, 0.1667, 0.1694], ["Ga", 0.8333, 0.5, 0.1694], ["Ga", 0.0, 0.8333, 0.1694], ["Ga", 1.0, 0.3333, 0.1694], ["N", 0.0, 0.5, 0.1833], ["N", 0.1667, 0.8333, 0.1833], ["N", 0.0, 0.0, 0.1833], ["N", 0.1667, 0.3333, 0.1833], ["N", 0.3333, 0.6667, 0.1833], ["N", 0.3333, 0.1667, 0.1833], ["N", 0.5, 0.5, 0.1833], ["N", 0.6667, 0.8333, 0.1833], ["N", 0.5, 0.0, 0.1833], ["N", 0.6667, 0.3333, 0.1833], ["N", 0.8333, 0.6667, 0.1833], ["N", 0.8333, 0.1667, 0.1833], ["Ga", 0.0, 0.5, 0.2259], ["Ga", 0.1667, 0.8333, 0.2259], ["Ga", 0.0, 0.0, 0.2259], ["Ga", 0.1667, 0.3333, 0.2259], ["Ga", 0.3333, 0.6667, 0.2259], ["Ga", 0.3333, 0.1667, 0.2259], ["Ga", 0.5, 0.5, 0.2259], ["Ga", 0.6667, 0.8333, 0.2259], ["Ga", 0.5, 0.0, 0.2259], ["Ga", 0.6667, 0.3333, 0.2259], ["Ga", 0.8333, 0.6667, 0.2259], ["Ga", 0.8333, 0.1667, 0.2259], ["N", 0.1667, 0.6667, 0.2398], ["N", 0.3333, 1.0, 0.2398], ["N", 0.1667, 0.1667, 0.2398], ["N", 0.3333, 0.5, 0.2398], ["N", 0.5, 0.8333, 0.2398], ["N", 0.5, 0.3333, 0.2398], ["N", 0.6667, 0.6667, 0.2398], ["N", 0.8333, 1.0, 0.2398], ["N", 0.6667, 0.1667, 0.2398], ["N", 0.8333, 0.5, 0.2398], ["N", 0.0, 0.8333, 0.2398], ["N", 1.0, 0.3333, 0.2398], ["H", 0.3333, 1.0, 0.262], ["H", 0.1667, 0.1667, 0.262], ["H", 0.3333, 0.5, 0.262], ["H", 0.5, 0.8333, 0.262], ["H", 0.6667, 0.6667, 0.262], ["H", 0.6667, 0.1667, 0.262], ["H", 0.8333, 0.5, 0.262], ["H", 0.0, 0.8333, 0.262], ["H", 1.0, 0.3333, 0.262], ["Ta", 0.1265, 0.6205, 0.6746], ["O", 0.4154, 0.3363, 0.9096], ["Ga", 0.1641, 0.6549, 0.9463], ["O", 0.2139, 0.0244, 0.8112], ["Ga", 0.2077, 0.1762, 0.828], ["Ga", 0.2131, 0.2831, 0.7657], ["O", 0.4751, 0.9728, 0.653], ["O", 0.0821, 0.1755, 0.7024], ["O", 0.4375, 0.0141, 0.7231], ["O", 0.5038, 0.5274, 0.6474], ["O", 0.6572, 0.0415, 0.7577], ["O", 0.1758, 0.5215, 0.8647], ["O", 0.3976, 0.4078, 0.7562], ["Ga", 0.0197, 0.8412, 0.6711], ["O", 0.3178, 0.7202, 0.7497], ["O", 0.9247, 0.8534, 0.7044], ["Ga", 0.4168, 0.3079, 0.8704], ["O", 0.6874, 0.2946, 0.7556], ["O", 0.6084, 0.2273, 0.8128], ["Ga", 0.8133, 0.6803, 0.7966], ["O", 0.732, 0.4785, 0.911], ["Ga", 0.5009, 0.842, 0.9397], ["O", 0.3447, 0.1122, 0.8619], ["Ga", 0.0037, 0.6323, 0.8297], ["O", 0.6566, 0.6021, 0.7015], ["Ga", 0.1718, 0.9904, 0.8785], ["O", 0.3621, 0.1753, 0.6486], ["O", 0.9603, 0.4614, 0.6511], ["Ta", 0.5623, 0.3241, 0.9345], ["O", 0.3378, 0.6968, 0.9604], ["O", 0.6602, 0.6744, 0.9009], ["O", 0.548, 0.0058, 0.9599], ["O", 0.5966, 0.8926, 0.7034], ["O", 0.1646, 0.3087, 0.9619], ["O", 0.5643, 0.4965, 0.959], ["O", 0.3991, 0.7228, 0.8511], ["O", 0.0064, 0.7497, 0.8003], ["O", 0.575, 0.1857, 0.9151], ["O", 0.6231, 0.782, 0.9586], ["O", 0.2053, 0.3159, 0.6502], ["O", 0.1235, 0.4747, 0.6942], ["O", 0.1453, 0.8614, 0.7507], ["O", 0.9615, 0.2446, 0.8528], ["Ga", 0.9519, 0.2266, 0.8146], ["Ga", 0.7024, 0.1359, 0.9325], ["O", 0.0578, 0.0068, 0.9639], ["O", 0.4092, 0.264, 0.8153], ["Ga", 0.7369, 0.9382, 0.7776], ["O", 0.7284, 0.8998, 0.8566], ["O", 0.6773, 0.3621, 0.6485], ["Ga", 0.6811, 0.6637, 0.9411], ["O", 0.3771, 0.2188, 0.9585], ["Ta", 0.2295, 0.7091, 0.881], ["Ga", 0.739, 0.5828, 0.8746], ["Ga", 0.7001, 0.1695, 0.7874], ["O", 0.1201, 0.2369, 0.8022], ["Ga", 0.242, 0.2425, 0.9331], ["Ta", 0.034, 0.8844, 0.934], ["O", 0.1351, 0.7986, 0.959], ["Ga", 0.6323, 0.962, 0.6674], ["O", 0.1235, 0.7713, 0.6475], ["Ga", 0.5676, 0.8694, 0.8352], ["O", 0.5905, 0.4306, 0.8558], ["O", 0.3146, 0.5365, 0.7936], ["O", 0.8397, 0.7076, 0.6493], ["O", 0.5001, 0.9898, 0.8405], ["Ga", 0.4723, 0.4788, 0.7201], ["Ga", 0.0021, 0.0179, 0.7258], ["Ga", 0.8806, 0.8972, 0.8391], ["Ga", 0.0325, 0.3102, 0.7143], ["O", 0.2687, 0.6044, 0.6462], ["O", 0.0106, 0.5494, 0.7511], ["Ga", 0.8512, 0.4357, 0.7715], ["O", 0.405, 0.3254, 0.6945], ["O", 0.5826, 0.7979, 0.7986], ["Ga", 0.5184, 0.2867, 0.6723], ["Ga", 0.354, 0.957, 0.6863], ["O", 0.0379, 0.4817, 0.9619], ["Ga", 0.1172, 0.3317, 0.8735], ["O", 0.7745, 0.0643, 0.8084], ["O", 0.8496, 0.2555, 0.7071], ["O", 0.8817, 0.8899, 0.7977], ["O", 0.1256, 0.376, 0.7496], ["O", 0.6587, 0.8243, 0.649], ["O", 0.8333, 0.6725, 0.753], ["Ga", 0.734, 0.8704, 0.8959], ["Ga", 0.7503, 0.7487, 0.7289], ["O", 0.1739, 0.7745, 0.8492], ["Ga", 0.6029, 0.4008, 0.8152], ["O", 0.8952, 0.5411, 0.8644], ["O", 0.4016, 0.9847, 0.7864], ["Ga", 0.012, 0.3143, 0.9413], ["O", 0.6777, 0.3188, 0.9637], ["O", 0.2041, 0.9885, 0.688], ["O", 0.8679, 0.297, 0.9139], ["O", 0.8502, 0.169, 0.9598], ["O", 0.264, 0.3174, 0.8563], ["O", 0.0864, 0.5852, 0.9098], ["Ga", 0.7948, 0.2986, 0.6707], ["Ga", 0.2023, 0.1557, 0.672], ["Ga", 0.496, 0.6091, 0.7808], ["O", 0.1137, 0.57, 0.8078], ["O", 0.8066, 0.5007, 0.8049], ["O", 0.5595, 0.6826, 0.7436], ["O", 0.6179, 0.5623, 0.7974], ["O", 0.8583, 0.7202, 0.9572], ["O", 0.617, 0.2134, 0.6915], ["Ga", 0.9986, 0.6993, 0.7361], ["O", 0.7763, 0.1348, 0.6511], ["Ga", 0.0836, 0.9291, 0.7834], ["O", 0.824, 0.9318, 0.7436], ["Ga", 0.8894, 0.4581, 0.8994], ["Ta", 0.4164, 0.0774, 0.8209], ["Ga", 0.3295, 0.4904, 0.6646], ["Ga", 0.4392, 0.7396, 0.718], ["Ga", 0.6445, 0.1516, 0.7277], ["O", 0.9002, 0.8926, 0.9107], ["O", 0.8937, 0.3082, 0.7877], ["O", 0.0103, 0.6701, 0.6968], ["O", 0.3923, 0.5694, 0.6999], ["Ga", 0.2667, 0.5856, 0.828], ["O", 0.0563, 0.0237, 0.8536], ["O", 0.122, 0.8301, 0.9], ["Ga", 0.1709, 0.5515, 0.7684], ["O", 0.3681, 0.7967, 0.9087], ["O", 0.8206, 0.7104, 0.8438], ["O", 0.1759, 0.0678, 0.9154], ["Ga", 0.3289, 0.8962, 0.7525], ["O", 0.6563, 0.9602, 0.9142], ["O", 0.0477, 0.0056, 0.6494], ["O", 0.1242, 0.3001, 0.9115], ["O", 0.1225, 0.0869, 0.7571], ["Ga", 0.6693, 0.6696, 0.6645], ["O", 0.2964, 0.767, 0.6929]]}, "structure_after_r2scan": {"lattice_angstrom": [[9.567, 5.524, 0.0], [-9.567, 5.524, 0.0], [0.0, 0.0, 45.995]], "sites_fractional": [["Ga", 0.9902, 0.4938, 0.6108], ["Ga", 0.1583, 0.8274, 0.6088], ["Ga", 0.0013, 0.0007, 0.6108], ["Ga", 0.1644, 0.3287, 0.6106], ["Ga", 0.3226, 0.6611, 0.6089], ["Ga", 0.3321, 0.1676, 0.6092], ["Ga", 0.4971, 0.5018, 0.6073], ["Ga", 0.663, 0.8321, 0.6085], ["Ga", 0.4898, 0.9985, 0.6122], ["Ga", 0.6633, 0.3381, 0.6086], ["Ga", 0.8341, 0.6709, 0.6101], ["Ga", 0.8224, 0.1608, 0.6117], ["N", 0.1571, 0.66, 0.5952], ["N", 0.327, 0.9967, 0.5966], ["N", 0.1654, 0.1661, 0.5955], ["N", 0.3275, 0.4972, 0.5953], ["N", 0.4928, 0.8322, 0.5971], ["N", 0.4967, 0.3349, 0.595], ["N", 0.6659, 0.6676, 0.5952], ["N", 0.8321, 0.0007, 0.597], ["N", 0.6582, 0.165, 0.5968], ["N", 0.8315, 0.5033, 0.5956], ["N", 0.9971, 0.835, 0.5951], ["N", 0.9939, 0.327, 0.5981], ["Ga", 0.165, 0.6655, 0.5533], ["Ga", 0.3329, 0.9995, 0.5539], ["Ga", 0.1664, 0.1666, 0.5536], ["Ga", 0.3321, 0.4993, 0.5532], ["Ga", 0.4987, 0.8336, 0.554], ["Ga", 0.4996, 0.3334, 0.553], ["Ga", 0.6674, 0.667, 0.5531], ["Ga", 0.8342, 0.0009, 0.5541], ["Ga", 0.6653, 0.166, 0.5541], ["Ga", 0.8338, 0.5013, 0.5535], ["Ga", 0.9995, 0.8338, 0.5534], ["Ga", 0.9993, 0.3324, 0.5545], ["N", 0.0, 0.5, 0.5396], ["N", 0.1667, 0.8333, 0.5396], ["N", 0.0, 0.0, 0.5396], ["N", 0.1667, 0.3333, 0.5396], ["N", 0.3333, 0.6667, 0.5396], ["N", 0.3333, 0.1667, 0.5396], ["N", 0.5, 0.5, 0.5396], ["N", 0.6667, 0.8333, 0.5396], ["N", 0.5, 0.0, 0.5396], ["N", 0.6667, 0.3333, 0.5396], ["N", 0.8333, 0.6667, 0.5396], ["N", 0.8333, 0.1667, 0.5396], ["Ga", 0.0, 0.5, 0.4971], ["Ga", 0.1667, 0.8333, 0.4971], ["Ga", 0.0, 0.0, 0.4971], ["Ga", 0.1667, 0.3333, 0.4971], ["Ga", 0.3333, 0.6667, 0.4971], ["Ga", 0.3333, 0.1667, 0.4971], ["Ga", 0.5, 0.5, 0.4971], ["Ga", 0.6667, 0.8333, 0.4971], ["Ga", 0.5, 0.0, 0.4971], ["Ga", 0.6667, 0.3333, 0.4971], ["Ga", 0.8333, 0.6667, 0.4971], ["Ga", 0.8333, 0.1667, 0.4971], ["N", 0.1667, 0.6667, 0.4832], ["N", 0.3333, 1.0, 0.4832], ["N", 0.1667, 0.1667, 0.4832], ["N", 0.3333, 0.5, 0.4832], ["N", 0.5, 0.8333, 0.4832], ["N", 0.5, 0.3333, 0.4832], ["N", 0.6667, 0.6667, 0.4832], ["N", 0.8333, 1.0, 0.4832], ["N", 0.6667, 0.1667, 0.4832], ["N", 0.8333, 0.5, 0.4832], ["N", 0.0, 0.8333, 0.4832], ["N", 1.0, 0.3333, 0.4832], ["Ga", 0.1667, 0.6667, 0.4406], ["Ga", 0.3333, 1.0, 0.4406], ["Ga", 0.1667, 0.1667, 0.4406], ["Ga", 0.3333, 0.5, 0.4406], ["Ga", 0.5, 0.8333, 0.4406], ["Ga", 0.5, 0.3333, 0.4406], ["Ga", 0.6667, 0.6667, 0.4406], ["Ga", 0.8333, 1.0, 0.4406], ["Ga", 0.6667, 0.1667, 0.4406], ["Ga", 0.8333, 0.5, 0.4406], ["Ga", 0.0, 0.8333, 0.4406], ["Ga", 1.0, 0.3333, 0.4406], ["N", 0.0, 0.5, 0.4267], ["N", 0.1667, 0.8333, 0.4267], ["N", 0.0, 0.0, 0.4267], ["N", 0.1667, 0.3333, 0.4267], ["N", 0.3333, 0.6667, 0.4267], ["N", 0.3333, 0.1667, 0.4267], ["N", 0.5, 0.5, 0.4267], ["N", 0.6667, 0.8333, 0.4267], ["N", 0.5, 0.0, 0.4267], ["N", 0.6667, 0.3333, 0.4267], ["N", 0.8333, 0.6667, 0.4267], ["N", 0.8333, 0.1667, 0.4267], ["Ga", 0.0, 0.5, 0.3841], ["Ga", 0.1667, 0.8333, 0.3841], ["Ga", 0.0, 0.0, 0.3841], ["Ga", 0.1667, 0.3333, 0.3841], ["Ga", 0.3333, 0.6667, 0.3841], ["Ga", 0.3333, 0.1667, 0.3841], ["Ga", 0.5, 0.5, 0.3841], ["Ga", 0.6667, 0.8333, 0.3841], ["Ga", 0.5, 0.0, 0.3841], ["Ga", 0.6667, 0.3333, 0.3841], ["Ga", 0.8333, 0.6667, 0.3841], ["Ga", 0.8333, 0.1667, 0.3841], ["N", 0.1667, 0.6667, 0.3702], ["N", 0.3333, 1.0, 0.3702], ["N", 0.1667, 0.1667, 0.3702], ["N", 0.3333, 0.5, 0.3702], ["N", 0.5, 0.8333, 0.3702], ["N", 0.5, 0.3333, 0.3702], ["N", 0.6667, 0.6667, 0.3702], ["N", 0.8333, 1.0, 0.3702], ["N", 0.6667, 0.1667, 0.3702], ["N", 0.8333, 0.5, 0.3702], ["N", 0.0, 0.8333, 0.3702], ["N", 1.0, 0.3333, 0.3702], ["H", 0.3333, 1.0, 0.3481], ["H", 0.1667, 0.1667, 0.3481], ["H", 0.3333, 0.5, 0.3481], ["H", 0.5, 0.8333, 0.3481], ["H", 0.6667, 0.6667, 0.3481], ["H", 0.6667, 0.1667, 0.3481], ["H", 0.8333, 0.5, 0.3481], ["H", 0.0, 0.8333, 0.3481], ["H", 1.0, 0.3333, 0.3481], ["Ga", 0.0044, 0.4961, 0.0013], ["Ga", 0.1666, 0.8333, 0.9997], ["Ga", 0.0075, 0.0038, 0.0026], ["Ga", 0.1708, 0.3315, 0.0015], ["Ga", 0.3378, 0.6695, 0.0007], ["Ga", 0.3392, 0.1731, 0.9981], ["Ga", 0.5099, 0.4997, 0.9987], ["Ga", 0.6644, 0.8301, 0.9988], ["Ga", 0.5076, 0.0044, 0.9995], ["Ga", 0.6718, 0.3347, 0.0027], ["Ga", 0.841, 0.6746, 0.9984], ["Ga", 0.8352, 0.1654, 0.0001], ["N", 0.1695, 0.6678, 0.0142], ["N", 0.3365, 0.0023, 0.0116], ["N", 0.1751, 0.169, 0.0155], ["N", 0.3414, 0.5024, 0.0125], ["N", 0.5034, 0.8358, 0.0143], ["N", 0.5041, 0.3346, 0.0148], ["N", 0.6724, 0.6685, 0.0134], ["N", 0.8339, 0.9967, 0.0129], ["N", 0.6717, 0.1674, 0.0151], ["N", 0.8406, 0.5065, 0.0129], ["N", 0.0037, 0.834, 0.0149], ["N", 0.0024, 0.33, 0.015], ["Ga", 0.1672, 0.6672, 0.0564], ["Ga", 0.3338, 0.0009, 0.0553], ["Ga", 0.1686, 0.1673, 0.057], ["Ga", 0.3351, 0.5006, 0.0558], ["Ga", 0.5008, 0.834, 0.0563], ["Ga", 0.4996, 0.3334, 0.0565], ["Ga", 0.6675, 0.667, 0.0558], ["Ga", 0.8326, 0.9992, 0.0559], ["Ga", 0.6672, 0.1662, 0.0568], ["Ga", 0.8346, 0.502, 0.056], ["Ga", 0.0001, 0.8326, 0.0567], ["Ga", 0.9999, 0.3324, 0.0568], ["N", 0.0, 0.5, 0.0704], ["N", 0.1667, 0.8333, 0.0704], ["N", 0.0, 0.0, 0.0704], ["N", 0.1667, 0.3333, 0.0704], ["N", 0.3333, 0.6667, 0.0704], ["N", 0.3333, 0.1667, 0.0704], ["N", 0.5, 0.5, 0.0704], ["N", 0.6667, 0.8333, 0.0704], ["N", 0.5, 0.0, 0.0704], ["N", 0.6667, 0.3333, 0.0704], ["N", 0.8333, 0.6667, 0.0704], ["N", 0.8333, 0.1667, 0.0704], ["Ga", 0.0, 0.5, 0.1129], ["Ga", 0.1667, 0.8333, 0.1129], ["Ga", 0.0, 0.0, 0.1129], ["Ga", 0.1667, 0.3333, 0.1129], ["Ga", 0.3333, 0.6667, 0.1129], ["Ga", 0.3333, 0.1667, 0.1129], ["Ga", 0.5, 0.5, 0.1129], ["Ga", 0.6667, 0.8333, 0.1129], ["Ga", 0.5, 0.0, 0.1129], ["Ga", 0.6667, 0.3333, 0.1129], ["Ga", 0.8333, 0.6667, 0.1129], ["Ga", 0.8333, 0.1667, 0.1129], ["N", 0.1667, 0.6667, 0.1269], ["N", 0.3333, 1.0, 0.1269], ["N", 0.1667, 0.1667, 0.1269], ["N", 0.3333, 0.5, 0.1269], ["N", 0.5, 0.8333, 0.1269], ["N", 0.5, 0.3333, 0.1269], ["N", 0.6667, 0.6667, 0.1269], ["N", 0.8333, 1.0, 0.1269], ["N", 0.6667, 0.1667, 0.1269], ["N", 0.8333, 0.5, 0.1269], ["N", 0.0, 0.8333, 0.1269], ["N", 1.0, 0.3333, 0.1269], ["Ga", 0.1667, 0.6667, 0.1694], ["Ga", 0.3333, 1.0, 0.1694], ["Ga", 0.1667, 0.1667, 0.1694], ["Ga", 0.3333, 0.5, 0.1694], ["Ga", 0.5, 0.8333, 0.1694], ["Ga", 0.5, 0.3333, 0.1694], ["Ga", 0.6667, 0.6667, 0.1694], ["Ga", 0.8333, 1.0, 0.1694], ["Ga", 0.6667, 0.1667, 0.1694], ["Ga", 0.8333, 0.5, 0.1694], ["Ga", 0.0, 0.8333, 0.1694], ["Ga", 1.0, 0.3333, 0.1694], ["N", 0.0, 0.5, 0.1833], ["N", 0.1667, 0.8333, 0.1833], ["N", 0.0, 0.0, 0.1833], ["N", 0.1667, 0.3333, 0.1833], ["N", 0.3333, 0.6667, 0.1833], ["N", 0.3333, 0.1667, 0.1833], ["N", 0.5, 0.5, 0.1833], ["N", 0.6667, 0.8333, 0.1833], ["N", 0.5, 0.0, 0.1833], ["N", 0.6667, 0.3333, 0.1833], ["N", 0.8333, 0.6667, 0.1833], ["N", 0.8333, 0.1667, 0.1833], ["Ga", 0.0, 0.5, 0.2259], ["Ga", 0.1667, 0.8333, 0.2259], ["Ga", 0.0, 0.0, 0.2259], ["Ga", 0.1667, 0.3333, 0.2259], ["Ga", 0.3333, 0.6667, 0.2259], ["Ga", 0.3333, 0.1667, 0.2259], ["Ga", 0.5, 0.5, 0.2259], ["Ga", 0.6667, 0.8333, 0.2259], ["Ga", 0.5, 0.0, 0.2259], ["Ga", 0.6667, 0.3333, 0.2259], ["Ga", 0.8333, 0.6667, 0.2259], ["Ga", 0.8333, 0.1667, 0.2259], ["N", 0.1667, 0.6667, 0.2398], ["N", 0.3333, 1.0, 0.2398], ["N", 0.1667, 0.1667, 0.2398], ["N", 0.3333, 0.5, 0.2398], ["N", 0.5, 0.8333, 0.2398], ["N", 0.5, 0.3333, 0.2398], ["N", 0.6667, 0.6667, 0.2398], ["N", 0.8333, 1.0, 0.2398], ["N", 0.6667, 0.1667, 0.2398], ["N", 0.8333, 0.5, 0.2398], ["N", 0.0, 0.8333, 0.2398], ["N", 1.0, 0.3333, 0.2398], ["H", 0.3333, 1.0, 0.262], ["H", 0.1667, 0.1667, 0.262], ["H", 0.3333, 0.5, 0.262], ["H", 0.5, 0.8333, 0.262], ["H", 0.6667, 0.6667, 0.262], ["H", 0.6667, 0.1667, 0.262], ["H", 0.8333, 0.5, 0.262], ["H", 0.0, 0.8333, 0.262], ["H", 1.0, 0.3333, 0.262], ["Ta", 0.1221, 0.6294, 0.6744], ["O", 0.4068, 0.3421, 0.9099], ["Ga", 0.1616, 0.6597, 0.9454], ["O", 0.2065, 0.0395, 0.812], ["Ga", 0.1904, 0.1857, 0.8291], ["Ga", 0.1961, 0.2905, 0.7672], ["O", 0.4743, 0.9805, 0.6536], ["O", 0.0732, 0.1861, 0.7033], ["O", 0.4395, 0.0217, 0.7225], ["O", 0.5018, 0.5336, 0.6473], ["O", 0.6522, 0.0596, 0.7583], ["O", 0.161, 0.5345, 0.8643], ["O", 0.3788, 0.4059, 0.7568], ["Ga", 0.0145, 0.8489, 0.6718], ["O", 0.3112, 0.7286, 0.7502], ["O", 0.9138, 0.8663, 0.7041], ["Ga", 0.4054, 0.3217, 0.8702], ["O", 0.6823, 0.312, 0.7562], ["O", 0.5994, 0.2491, 0.8133], ["Ga", 0.7997, 0.6986, 0.7918], ["O", 0.7227, 0.481, 0.9116], ["Ga", 0.4913, 0.8436, 0.9399], ["O", 0.332, 0.1248, 0.8623], ["Ga", 0.979, 0.6564, 0.831], ["O", 0.6426, 0.6117, 0.7017], ["Ga", 0.1576, 0.9976, 0.8779], ["O", 0.3571, 0.1826, 0.6489], ["O", 0.9566, 0.4683, 0.6512], ["Ta", 0.5527, 0.3258, 0.9344], ["O", 0.3326, 0.6981, 0.9609], ["O", 0.6494, 0.6767, 0.9018], ["O", 0.5407, 0.0076, 0.9603], ["O", 0.5926, 0.8819, 0.7029], ["O", 0.1526, 0.304, 0.9625], ["O", 0.5607, 0.4998, 0.9596], ["O", 0.382, 0.7415, 0.8515], ["O", 0.9921, 0.7749, 0.7993], ["O", 0.5652, 0.1869, 0.9152], ["O", 0.6174, 0.7855, 0.9591], ["O", 0.1983, 0.3205, 0.6506], ["O", 0.1046, 0.4878, 0.6972], ["O", 0.1475, 0.8703, 0.7496], ["O", 0.9473, 0.2521, 0.8551], ["Ga", 0.9335, 0.2345, 0.8169], ["Ga", 0.6927, 0.1381, 0.9329], ["O", 0.0572, 0.0092, 0.9647], ["O", 0.3973, 0.2815, 0.8168], ["Ga", 0.7206, 0.95, 0.7792], ["O", 0.7096, 0.8957, 0.8572], ["O", 0.672, 0.369, 0.648], ["Ga", 0.6751, 0.6678, 0.9416], ["O", 0.3691, 0.2223, 0.9586], ["Ta", 0.2128, 0.721, 0.8814], ["Ga", 0.7326, 0.5883, 0.8761], ["Ga", 0.6882, 0.1855, 0.7884], ["O", 0.0996, 0.2414, 0.8032], ["Ga", 0.2338, 0.2485, 0.9329], ["Ta", 0.0265, 0.8881, 0.9345], ["O", 0.1287, 0.7998, 0.9592], ["Ga", 0.6287, 0.9655, 0.668], ["O", 0.1215, 0.781, 0.6474], ["Ga", 0.5549, 0.8862, 0.8362], ["O", 0.5796, 0.4484, 0.8562], ["O", 0.2966, 0.5454, 0.7947], ["O", 0.8361, 0.7129, 0.6495], ["O", 0.4908, 0.0094, 0.8413], ["Ga", 0.4579, 0.4847, 0.7217], ["Ga", 0.9854, 0.0273, 0.7264], ["Ga", 0.8654, 0.8997, 0.8396], ["Ga", 0.0216, 0.3188, 0.7154], ["O", 0.2647, 0.6072, 0.6473], ["O", 0.9982, 0.5617, 0.7512], ["Ga", 0.8437, 0.4519, 0.7731], ["O", 0.3963, 0.3378, 0.6938], ["O", 0.5541, 0.8143, 0.7985], ["Ga", 0.5125, 0.2999, 0.672], ["Ga", 0.3499, 0.9664, 0.6863], ["O", 0.0372, 0.4862, 0.962], ["Ga", 0.1075, 0.3476, 0.8741], ["O", 0.7535, 0.0761, 0.8104], ["O", 0.8375, 0.2587, 0.7075], ["O", 0.8356, 0.8854, 0.7996], ["O", 0.1076, 0.3826, 0.7512], ["O", 0.6576, 0.8313, 0.6489], ["O", 0.8231, 0.6871, 0.7508], ["Ga", 0.7232, 0.8716, 0.8965], ["Ga", 0.7336, 0.7636, 0.7277], ["O", 0.1544, 0.7882, 0.8498], ["Ga", 0.5905, 0.4213, 0.8156], ["O", 0.8776, 0.5337, 0.8641], ["O", 0.395, 0.006, 0.7861], ["Ga", 0.004, 0.3183, 0.9417], ["O", 0.667, 0.3175, 0.9636], ["O", 0.1999, 0.998, 0.6885], ["O", 0.8575, 0.2989, 0.9148], ["O", 0.8428, 0.1709, 0.96], ["O", 0.2504, 0.3282, 0.8571], ["O", 0.0712, 0.5905, 0.9097], ["Ga", 0.7859, 0.3051, 0.6709], ["Ga", 0.1957, 0.1624, 0.6725], ["Ga", 0.4799, 0.6293, 0.7826], ["O", 0.1017, 0.5986, 0.8071], ["O", 0.7955, 0.5252, 0.8047], ["O", 0.5428, 0.6836, 0.7444], ["O", 0.6043, 0.5826, 0.7982], ["O", 0.8531, 0.7239, 0.9577], ["O", 0.6111, 0.232, 0.6924], ["Ga", 0.9909, 0.7122, 0.7353], ["O", 0.7708, 0.141, 0.6516], ["Ga", 0.0996, 0.9455, 0.7814], ["O", 0.8097, 0.9424, 0.7446], ["Ga", 0.8774, 0.4568, 0.899], ["Ta", 0.4094, 0.0974, 0.8214], ["Ga", 0.3292, 0.4925, 0.665], ["Ga", 0.4257, 0.7417, 0.7177], ["Ga", 0.6435, 0.1719, 0.7283], ["O", 0.8884, 0.8954, 0.9123], ["O", 0.8817, 0.3251, 0.7909], ["O", 0.0078, 0.6879, 0.696], ["O", 0.3703, 0.5663, 0.7012], ["Ga", 0.2489, 0.6071, 0.8278], ["O", 0.0415, 0.0326, 0.8536], ["O", 0.117, 0.8407, 0.9006], ["Ga", 0.1567, 0.5631, 0.7692], ["O", 0.3475, 0.7965, 0.9106], ["O", 0.8412, 0.7275, 0.849], ["O", 0.1619, 0.0742, 0.9151], ["Ga", 0.333, 0.9083, 0.7526], ["O", 0.6434, 0.9612, 0.9142], ["O", 0.0419, 0.0121, 0.6499], ["O", 0.1224, 0.3184, 0.912], ["O", 0.1068, 0.0919, 0.7579], ["Ga", 0.6668, 0.6774, 0.6646], ["O", 0.2924, 0.776, 0.6928]]}, "definitions": "The barrier for holes is the channel's valence edge less the insulator's, and that for electrons is the insulator's conduction edge less the channel's. By our own rule, the glass's valence edge passes over one filled level for every 20 anions, which in oxides usually puts it 0.2 to 0.7 eV under the highest, and with nitrogen can put it further. Its conduction edge passes over up to as many empty levels that are spread over fewer than ten atoms.", "run_times": ["r²SCAN and HSE06 on the channel's crystal (4 atoms): 11 s on 16 vCPUs (Intel Xeon).", "melt, quench and vibrations of the glass with PET-MAD, 6 runs (120 atoms): 2,611 to 5,065 s each on 4 vCPUs (AMD EPYC).", "r²SCAN relaxation of the glass in the DFT code, 6 runs (120 atoms): 136 to 478 s each on 16 vCPUs (AMD EPYC, Intel Xeon).", "levels of the glass in the DFT code, once with HSE06 and twice with dielectric-dependent PBE0, 6 runs (120 atoms): 366 to 683 s each on 16 vCPUs (AMD EPYC).", "melt and quench of the insulator on the channel with PET-MAD, 10 runs (302 atoms): 941 to 3,780 s each on 16 vCPUs (AMD EPYC, Intel Xeon).", "r²SCAN relaxation of the stack in the DFT code, 10 runs (392 atoms): 426 to 1,623 s each on 16 vCPUs (AMD EPYC, Intel Xeon)."]}